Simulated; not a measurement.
{"formula": "ScNi15Zn4", "space_group": "P4/mmm", "property": "magnetic ground state among collinear orders", "method": {"name": "r²SCAN", "program": "dft", "known_error": "On metals of V to Ni other than oxides and halides in our tests, it told rightly whether a magnet has a net moment or is an antiferromagnet in 82 of 96, made strong magnets' net moments 14% too large on average, and gave moments to 13 of 22 that have no magnetic order. Its competing phases and elements may have used any of our builds. Put on one zero, their energies agreed within 0.13 meV per atom in nine of ten, but about one magnetic run in fifty ended in another state."}, "notes": ["The moments are spins alone, and a site's is that within a sphere whose radius is about 0.4 of its atom's shortest bond.", "A label such as Ni1 counts that element's sites, in the structure's order.", "Moments that are too large can reverse the polarisation's sign, as they do in iron.", "In our tests r²SCAN made most magnetic metals' net moments too large, a few by over half. A weak moment can be several times too large, and even a large one may not be real."], "caution": "Some of these results are doubtful; see the notes after them.", "structure": {"cell": {"a": 3.573, "c": 17.69}, "sites": [["Sc", "1a", 0, 0, 0], ["Ni", "1c", 0.5, 0.5, 0], ["Ni", "2e", 0, 0.5, 0.5], ["Ni", "2h", 0.5, 0.5, 0.2047], ["Ni", "2h", 0.5, 0.5, 0.402], ["Ni", "4i", 0, 0.5, 0.1078], ["Ni", "4i", 0, 0.5, 0.3036], ["Zn", "2g", 0, 0, 0.2061], ["Zn", "2g", 0, 0, 0.4018]], "relaxed_in": "r²SCAN", "starting_structure": "a calculated one from the Alexandria database"}, "values": {"magnetic_order": "ferromagnetic", "kind_of_order_is_decided_in_this_method": true, "net_moment_μB_per_formula_unit": 6.53, "magnetisation_T": 0.34, "site_moments_μB": {"Sc": -0.09, "Ni1": 0.28, "Ni2": 0.53, "Ni3": 0.57, "Ni4": 0.54, "Ni5": 0.46, "Ni6": 0.53}, "spin_polarisation_at_fermi_level_percent": -64, "list_of_orders": [{"order": "parallel spins", "energy_meV_per_magnetic_atom": 0}, {"order": "spins opposed in none of the Ni4–Ni6 pairs at 2.49 Å, none of the Ni4–Ni4 pairs at 3.47 Å, none of the Ni3–Ni4 pairs at 3.49 Å and all of the Ni5–Ni5 pairs at 3.81 Å (0.5 μB on only 93% of the Ni)", "energy_meV_per_magnetic_atom": 6.2}, {"order": "spins opposed in none of the Ni4–Ni6 pairs at 2.49 Å, none of the Ni4–Ni4 pairs at 3.47 Å, half of the Ni3–Ni4 pairs at 3.49 Å and all of the Ni5–Ni5 pairs at 3.81 Å (0.3 to 0.6 μB on only 4/5 of the Ni)", "energy_meV_per_magnetic_atom": 15.4}]}, "ground_state": {"method": "r²SCAN", "program": "dft", "energy_above_hull_meV_per_atom": 36}, "notes_on_the_results": {"notes": ["By their coarse meshes of k-points, the list's energies can be several meV off.", "The polarisation is averaged over about 0.1 eV, and is negative since it favours the minority spin.", "This is the lowest state found from 51 collinear starts. The list's distances and energies, per magnetic atom, are from rougher runs with fewer k-points, on the structure relaxed from parallel spins. With the full k-points, and relaxed only where that promised a gain, the best other state lies 6.1 meV per magnetic atom higher. The list leaves out further states, from +17.2 up. The atoms that count as magnetic here are 93% of the Ni."]}}